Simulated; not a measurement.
{"formula": "Rb2PdTe2", "space_group": "Immm", "property": "band gap under pressure", "method": {"name": "r²SCAN+rVV10, from cells of slightly less and more volume with the shape and atoms relaxed, at 0 K", "program": "dft", "known_error": "In our tests of r²SCAN on nine mostly stiff crystals without moments, the gap's dE/d ln V was on average 1.0 eV from the measured one and its dE/dP 7 meV per GPa, though a soft crystal's error per GPa can be many times that."}, "notes": ["The slopes leave out spin–orbit coupling, which can change them.", "The remaining notes are on the crystal's structure and ground state.", "Without spin–orbit coupling, a narrow gap in r²SCAN+rVV10 of a compound of Sb, Te, Hg or Tl can be too wide as well as too narrow.", "With spin–orbit coupling a gap in r²SCAN+rVV10 is usually too narrow, so it needn't be nearer the real one than the gap without."], "caution": "Some of these results are doubtful; see the notes after them.", "values": {"gap_slope_with_pressure_meV_per_GPa": -22.6, "gap_slope_with_log_volume_eV": 0.56, "least_direct_gap_slope_with_log_volume_eV": -0.92, "hydrostatic_bulk_modulus_GPa": 25.0}, "structure": {"cell": {"a": 4.028, "b": 8.082, "c": 10.614}, "sites": [["Rb", "4i", 0, 0, 0.3013], ["Pd", "2b", 0, 0.5, 0.5], ["Te", "4g", 0, 0.2155, 0]], "relaxed_in": "r²SCAN+rVV10", "starting_structure": "a calculated one from the Materials Project"}, "ground_state": {"method": "r²SCAN+rVV10", "program": "dft", "energy_above_hull_meV_per_atom": 0, "band_gap_eV": 0.81, "band_gap_with_spin_orbit_eV": 0.7, "magnetic_order": "none"}, "notes_on_the_results": {"notes": ["With 2% less and more volume (steps of 0.02 in ln V), and the shape and atoms relaxed, the pressure changes by +0.52 and −0.48 GPa, which is a bulk modulus of 25.0 GPa. Each 1% of volume changes a by 0.19%, b by 0.40% and c by 0.41%.", "The r²SCAN+rVV10 gap changes by −12 meV when squeezed and by +10 meV when stretched, so dE/d ln V is 0.56 eV and dE/dP is −22.6 meV per GPa.", "The least direct gap changes by +18 meV when squeezed and by −18 meV when stretched, so its dE/d ln V is −0.92 eV and its dE/dP is 36.7 meV per GPa.", "Its elastic constants didn't settle whether the structure is mechanically stable, and these results are for it with its symmetry kept.", "A slope of under 1 eV in the volume is within the method's error, so even its sign is unsure."]}, "run_times": {"this_property": ["r²SCAN+rVV10 relaxation in a fixed cell, 6 runs (5 atoms, 288 k-points): from 6 s (2 steps) to 12 s (4 steps) on 16 vCPUs (AMD EPYC), summing to 54 s.", "r²SCAN+rVV10 single point with band energies, 3 runs (5 atoms, 135 k-points, bands at 61 k-points): 12 s each on 4 vCPUs (AMD EPYC), summing to 36 s.", "Together these used 17 vCPU-minutes."]}}